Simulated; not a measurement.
{"formula": "Mg3Fe4Mo6O24", "space_group": "P-1", "property": "magnetic ground state among collinear orders", "method": {"name": "r²SCAN+U (U = 2.5 eV on Fe and 2.7 eV on Mo)", "program": "dft", "known_error": "On oxides and halides with a U in our tests, it told rightly whether a magnet has a net moment or is an antiferromagnet in 158 of 184, missed measured ordered moments by 0.3 μB on average, and gave an order to 10 of 11 that really have none. Its competing phases and elements may have used any of our builds. Put on one zero, their energies agreed within 0.13 meV per atom in nine of ten, but about one magnetic run in fifty ended in another state."}, "notes": ["The moments are spins alone, and a site's is that within a sphere whose radius is about 0.4 of its atom's shortest bond. That holds only a third to three quarters of a 4d or 5d ion's spin.", "A label such as Fe1 counts that element's sites, in the structure's order.", "The gap in r²SCAN+U may be too narrow, but a U on Mo or W can also open a gap in a crystal that is really a metal."], "caution": "Some of these results are doubtful; see the notes after them.", "structure": {"cell": {"a": 7.327, "b": 7.96, "c": 9.145, "alpha": 103.52, "beta": 104.39, "gamma": 101.13}, "sites": [["Mg", "1a", 0, 0, 0], ["Mg", "2i", 0.2529, 0.7983, 0.2247], ["Fe", "2i", 0.0675, 0.7026, 0.499], ["Fe", "2i", 0.3991, 0.4495, 0.1212], ["Mo", "2i", 0.091, 0.5675, 0.8629], ["Mo", "2i", 0.2351, 0.1795, 0.7728], ["Mo", "2i", 0.4043, 0.2576, 0.438], ["O", "2i", 0.0023, 0.2595, 0.7211], ["O", "2i", 0.0397, 0.5785, 0.6582], ["O", "2i", 0.1288, 0.7983, 0.9847], ["O", "2i", 0.1544, 0.5254, 0.1117], ["O", "2i", 0.1537, 0.9578, 0.6595], ["O", "2i", 0.2286, 0.1706, 0.9662], ["O", "2i", 0.2389, 0.2713, 0.5526], ["O", "2i", 0.2791, 0.0628, 0.2776], ["O", "2i", 0.326, 0.4958, 0.8849], ["O", "2i", 0.3669, 0.7728, 0.4645], ["O", "2i", 0.4344, 0.4274, 0.3442], ["O", "2i", 0.4919, 0.2391, 0.7987]], "relaxed_in": "r²SCAN+U (U = 2.5 eV on Fe and 2.7 eV on Mo)", "starting_structure": "a calculated one from the Materials Project"}, "values": {"magnetic_order": "antiferromagnetic", "kind_of_order_is_decided_in_this_method": true, "net_moment_μB_per_formula_unit": 0.0, "site_moments_μB": {"Fe1": [3.37, -3.37], "Fe2": [3.37, -3.37], "Mo1": [0.47, -0.47], "O1": [0.03, -0.03], "O4": [0.03, -0.03], "O9": [0.04, -0.04]}, "list_of_orders": [{"order": "the ground state's order (spins opposed in none of the Fe2–Fe2 pairs at 3.12 Å, all of the Fe1–Mo1 pairs at 3.27 Å, all of the Mo1–Mo1 pairs at 3.40 Å, all of the Fe2–Mo1 pairs at 3.61 Å, all of the Fe1–Mo1 pairs at 3.72 Å, none of the Fe2–Mo1 pairs at 3.74 Å and none of the Fe1–Fe1 pairs at 4.99 Å)", "energy_meV_per_magnetic_atom": -16.2}, {"order": "spins opposed in none of the Fe2–Fe2 pairs at 3.12 Å, all of the Fe1–Mo1 pairs at 3.27 Å, all of the Mo1–Mo1 pairs at 3.40 Å, all of the Fe2–Mo1 pairs at 3.61 Å, all of the Fe1–Mo1 pairs at 3.72 Å, none of the Fe2–Mo1 pairs at 3.74 Å and all of the Fe1–Fe1 pairs at 4.99 Å", "energy_meV_per_magnetic_atom": -15.5}, {"order": "spins opposed in none of the Fe2–Fe2 pairs at 3.12 Å, all of the Fe1–Mo1 pairs at 3.27 Å, none of the Mo1–Mo1 pairs at 3.40 Å, none of the Fe2–Mo1 pairs at 3.61 Å, all of the Fe1–Mo1 pairs at 3.72 Å, none of the Fe2–Mo1 pairs at 3.74 Å and none of the Fe1–Fe1 pairs at 4.99 Å", "energy_meV_per_magnetic_atom": -15.3}, {"order": "spins opposed in all of the Fe2–Fe2 pairs at 3.12 Å, all of the Fe1–Mo1 pairs at 3.27 Å, all of the Mo1–Mo1 pairs at 3.40 Å, all of the Fe2–Mo1 pairs at 3.61 Å, all of the Fe1–Mo1 pairs at 3.72 Å, all of the Fe2–Mo1 pairs at 3.74 Å and none of the Fe1–Fe1 pairs at 4.99 Å", "energy_meV_per_magnetic_atom": -15.2}, {"order": "parallel spins", "energy_meV_per_magnetic_atom": 0}]}, "ground_state": {"method": "r²SCAN+U", "program": "dft", "energy_above_hull_meV_per_atom": 75}, "notes_on_the_results": {"notes": ["By their coarse meshes of k-points, the list's energies can be several meV off.", "The crystal's relaxation moved far from the starting structure.", "Spins are parallel out to 3.19 Å, and opposed in all of the Fe1–Mo1 pairs at 3.27 Å and in none of the Fe2–Mo1 pairs at 3.28 Å. The pairs that O bridges at over 140° are Fe–O–Mo at 3.71 Å (153°), all opposed; and Fe–O–Mo at 3.73 Å (147°), all parallel.", "This is the lowest state found from 74 collinear starts. The list's distances and energies, per magnetic atom, are from rougher runs with fewer k-points, on the structure relaxed from parallel spins. With the two compared states relaxed and with the full k-points, this state lies 17.4 meV per magnetic atom below parallel spins. The list leaves out further states, from −14.6 up. The atoms that count as magnetic here are all of the Fe and 1/3 of the Mo.", "The electrons with a U may settle in several states, and this is the lowest that a search found in this cell.", "A U works against bonds between atoms of Mo or W, and favours moments in their place. In our tests the U stretched the Mo–Mo pairs of four halides 0.6 to 0.7 Å beyond their measured lengths, which r²SCAN alone missed by 0.2 to 0.3. It stretched two other crystals' by 0.2, and left several as they were. In this crystal, atoms of Mo or W have moments, and their polyhedra share edges or faces. Not all such neighbours really bond. But if these do, their moments, their couplings and the gap may be false, and a form with shorter bonds may be more stable. An oxide may also seem much more stable than it is: of 36 with such moments, the U lowered the energy above the hull in 28, and by over 100 meV per atom in 11."]}}